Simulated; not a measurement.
{"formula": "Y8SiSe3S3", "space_group": "R-3m", "property": "band gap", "method": {"name": "HSE06, without phonons or spin–orbit coupling", "program": "dft", "known_error": "In our tests HSE06 closed several narrow gaps, of up to 0.3 eV, and an optical one of 0.75 eV. A zero can also be false where the real crystal has a lower symmetry."}, "notes": ["The calculation keeps the crystal's symmetry, so it could miss a gap that needs orbitals or charges to order, or atoms to pair."], "values": {"band_gap_eV": 0.0}, "structure": {"cell": {"a": 7.955, "c": 19.773}, "sites": [["Y", "6c", 0, 0, 0.2574], ["Y", "18h", 0.1658, 0.8342, 0.5884], ["Si", "3a", 0, 0, 0], ["Se", "9d", 0.5, 0, 0.5], ["S", "9e", 0.5, 0, 0]], "relaxed_in": "r²SCAN", "starting_structure": "a calculated one from the Alexandria database"}, "ground_state": {"method": "r²SCAN", "program": "dft", "energy_above_hull_meV_per_atom": 14, "band_gap_eV": 0.0, "magnetic_order": "none"}, "run_times": {"this_property": ["HSE06 single point with band energies (15 atoms, 50 k-points, bands at 9 k-points): 48 s on 16 vCPUs (AMD EPYC)."]}}